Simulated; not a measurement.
{"formula": "MgAuZn3", "space_group": "P2_1/m", "property": "Mössbauer parameters", "of": {"nucleus": "197Au"}, "method": {"name": "r²SCAN", "program": "dft", "known_error": "Those of linear gold(I) were 11 to 38% too small, and those of square-planar gold(III) up to 1.9 mm/s off, most of all where the measured one is near zero."}, "notes": ["Spin–orbit coupling is left out, which can move the gradients at and beside Au. In our tests it moved some heavy elements' by next to nothing, and Bi's in Bi₂Se₃ by over half.", "The line was fitted to shifts from −1.47 to +2.45 mm/s, so one outside that range may be further off."], "structure": {"cell": {"a": 4.936, "b": 5.177, "c": 6.919, "beta": 110.32}, "sites": [["Mg", "2e", 0.0741, 0.25, 0.3522], ["Au", "2e", 0.6801, 0.25, 0.537], ["Zn", "2e", 0.068, 0.25, 0.9032], ["Zn", "4f", 0.4816, 0.502, 0.1804]], "relaxed_in": "r²SCAN", "starting_structure": "a calculated one from the Alexandria database"}, "values": {"sites": {"Au": {"isomer_shift_mm_per_s": null, "quadrupole_splitting_mm_per_s": -1.98, "Vzz_1e21_V_per_m2": -18.5, "asymmetry": 0.25, "Vzz_axis": "at 27° to its shortest bond (to Zn)"}}}, "ground_state": {"method": "r²SCAN", "program": "dft", "energy_above_hull_meV_per_atom": 45, "magnetic_order": "none"}, "notes_on_the_results": {"notes": ["The parameters are for atoms at rest. Velocities are for the γ ray of 77.3 keV. The splitting has the sign of eQVzz, for the ground level's tabulated quadrupole moment Q of +547 mb (Stone, IAEA, INDC(NDS)-0833, 2021).", "At Au the isomer shift comes out as +4.14 mm/s.", "By Löwdin's projections in the DFT code, Au's d orbitals hold 9.80 electrons, and dxy + dx²−y² − (dxz + dyz)/2 − dz² is +0.04, with z along the axis of Vzz. These counts move charge from anions to cations, so they compare only between sites with like neighbours, and to about 0.03 electron. A positive imbalance makes Vzz more positive, but uneven p orbitals, which aren't counted, often outweigh it.", "The isomer shift is against a source in Pt, from the density at the nucleus by a straight line that is fitted to the measured shifts of 12 sites. It misses those by nearly a fifth of their range, so the shift isn't given as a value."]}, "run_times": {"this_property": ["r²SCAN single point with electric field gradients (10 atoms, 2,352 k-points): 33 s on 16 vCPUs (Intel Xeon).", "r²SCAN single point with electric field gradients on a coarser k-mesh as a check (10 atoms, 1,056 k-points): 85 s on 4 vCPUs (Intel Xeon).", "r²SCAN single point (10 atoms, 560 k-points): 20 s on 16 vCPUs (AMD EPYC).", "Together these used 20 vCPU-minutes."]}}